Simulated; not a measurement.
{"formula": "WO3", "space_group": "P2_1/c", "property": "point defect", "of": {"defect": "interstitial Mg"}, "method": {"name": "r²SCAN supercell at one k-point, searched from several starting structures in PBEsol, corrected for its size, and set against HSE06's band edges, with the energies of the states that are stable or nearly so from a larger supercell of 160 atoms", "program": "VASP 6.6.1, with our DFT code for the band edges and the permittivity, and pydefect 0.10.1 for the correction", "known_error": "This sort of defect wasn't checked systematically, but donors' levels deeper than 0.1 eV were 0.4 eV from measured ones on average, and anion vacancies' 0.6 eV; formation energies were 0.5 eV off for Schottky and Frenkel pairs, nearly all in halides, and a like calculation of neutral oxygen vacancies was 0.8 eV off; those tests had no larger supercell."}, "notes": ["Charges from +2 to 0 were calculated, in a supercell of 64 atoms whose images lie 10.4 Å apart. There, at one mean-value k-point, away from Γ, VASP relaxed 14 defect structures with PBEsol, and then, with r²SCAN, the best at each charge that the defect held. A relaxation stops, often at its first step in the second functional, once it is predicted to gain under 4 meV more in the first or 8 meV in the second, and that gain is counted. One that runs out of steps may have up to 50 meV left. The size correction (after Kumagai and Oba) uses a static permittivity of 10 to 60 by axis.", "Only its likeliest places were calculated, so a lower one may have been missed. Only the nearest neighbours are listed, so longer bonds may be left out. In such a compound of W, HSE06's gap may be too wide as well as too narrow, and the levels' depths err with it. The edges' error also passes into the formation energies of charged states, and of those with a shallow or localised carrier.", "The remaining notes are on the crystal's structure and ground state.", "The gap in r²SCAN is typically 20 to 30% too narrow, by our tests."], "caution": "Some of these results are doubtful; see the notes after them.", "structure": {"cell": {"a": 5.285, "b": 5.193, "c": 7.742, "beta": 91.37}, "sites": [["W", "4e", 0.2458, 0.2351, 0.2139], ["O", "4e", 0.0395, 0.5372, 0.2827], ["O", "4e", 0.2482, 0.1849, 0.4941], ["O", "4e", 0.4687, 0.5315, 0.7173]], "relaxed_in": "r²SCAN", "starting_structure": "a calculated one from the Materials Project"}, "values": {"host_band_gap_eV": 3.09, "stable_charges": [2, 1, 0], "further_charges_may_be_stable": true, "transition_levels": [{"charges": "+2/+1", "above_valence_band_eV": 3.02, "below_conduction_band_eV": 0.06, "kind": "shallow donor"}, {"charges": "+1/0", "above_valence_band_eV": 3.07, "below_conduction_band_eV": 0.02, "kind": "shallow donor"}], "formation_energy_with_fermi_level_at_valence_band_top_eV": {"+2": -4.68, "+1": -1.66, "0": 1.42}, "formation_energy_with_fermi_level_in_mid_gap_eV": -1.59, "growth_for_these_energies": {"favours_the_defect": "most", "chemical_potentials_from_elements_at_0_K_eV": {"Mg": -4.38}, "in_equilibrium_with": ["solid W₉O₂₆ (structure by analogy)", "solid MgWO₄ from the Materials Project"]}}, "ground_state": {"method": "r²SCAN", "program": "our DFT code", "energy_above_hull_meV_per_atom": 0, "magnetic_order": "none"}, "notes_on_the_results": {"notes": ["Aligned by the mean electrostatic potential, HSE06's valence-band top lies 0.68 eV below r²SCAN's, and its conduction-band bottom 0.28 eV above r²SCAN's, whose gap is 2.12 eV with the supercell's settings. These values leave out spin–orbit coupling, which narrows the ground state's gap by 0.02 eV. Unless it is said below, a deep level stays put while those edges move, so its depth changes by that edge's shift.", "With r²SCAN, VASP also relaxed the states that are stable or nearly so in a larger supercell, of 160 atoms whose images lie 13.9 Å apart, and corrected them likewise. That changed their energies by +0.22 eV at +2. The results include those changes, while the structures and any other state's energy are the first cell's. Counting from the valence-band top, the first cell alone gave (+2/+1) shallow, about 0.064 eV from the conduction-band bottom by a hydrogen-like model; (+1/0) shallow, about 0.016 eV from the conduction-band bottom by a hydrogen-like model. A still larger cell might move the formation energy by up to as much again, either way.", "The level (+2/+1) is shallow: no deeper state of its electron was found by a search that began in PBEsol, and a hydrogen-like model with a calculated band mass of 0.94 free-electron masses binds it by roughly 0.064 eV. The level (+1/0) is shallow: no deeper state of its electron was found by a search that began in PBEsol, and a hydrogen-like model with a calculated band mass of 0.94 free-electron masses binds it by roughly 0.016 eV.", "At a charge of +2, it has 6 O at 2.12 to 2.28 Å.", "From its element at 0 K, whatever else that would form, it costs 4.38 eV less.", "No run was made at a negative charge, since the search stops where PBEsol shows no level of the defect's own for more electrons, so such a state isn't ruled out.", "O₂ is taken as no richer than at 1000 K and 1 bar, and all else is at 0 K. With the Fermi level less than 2.34 eV above the valence-band top its energy is below zero, so it would form until it had pushed the Fermi level back.", "The functionals r²SCAN, HSE06 and DD-RSH-CAM agree that this defect can turn positive (a donor level), and that it is stable at a charge of +2, +1 and 0. A level counts here however deep it is, and needn't dope the crystal. Further charges may be stable in each. No level has a value in two of them. These results aren't independent: each hybrid starts from r²SCAN's structures and spins and tries no other charge, and r²SCAN takes HSE06's band edges."]}, "run_times": {"this_property": ["Our DFT code, r²SCAN single point (16 atoms, 48 k-points): 5 s on 4 vCPUs (AMD EPYC).", "Our DFT code, HSE06 single point with band energies (16 atoms, 48 k-points, bands at 4 k-points): 72 s on 16 vCPUs (Intel Xeon).", "Our DFT code, r²SCAN single point with band energies (16 atoms, 96 k-points, bands at 4 k-points): 7 s on 4 vCPUs (AMD EPYC).", "Our DFT code, r²SCAN DFPT Γ-point phonons, permittivity and Born charges with their ground state (16 atoms, 72 k-points, further k-points of its own for the field's response): 84 s on 16 vCPUs (Intel Xeon).", "pydefect, finite-size charge corrections, 13 runs: 2 to 3 s each on 4 vCPUs (AMD EPYC), summing to 28 s.", "Its runs, timed or not, include those on the perfect crystal, and any on an element, but not those behind its hull of competing phases."]}}